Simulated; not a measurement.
{"formula": "TiTc", "space_group": "Pm-3m", "property": "plasma frequency and Fermi velocity", "method": {"name": "r²SCAN", "program": "The DFT code and BoltzTraP2 26.3.1", "known_error": "In our tests on 28 metals, its plasma frequencies missed the measured ones by 13% in the median and were mostly too high, most of all in the magnets Fe and FeSn, at 1.7 and 2.6 times the measured."}, "notes": ["BoltzTraP2 interpolated the bands from 231 irreducible k-points. The sums over the Fermi surface are at 300 K, without spin–orbit coupling. The plasma frequency is Drude's, unscreened. All electrons are taken to have one mean free path λ, which isn't calculated. Correlations that make electrons heavier are left out."], "structure": {"cell": {"a": 3.09}, "sites": [["Ti", "1a", 0, 0, 0], ["Tc", "1b", 0.5, 0.5, 0.5]], "relaxed_in": "r²SCAN", "starting_structure": "a measured one from the Crystallography Open Database"}, "values": {"plasma_frequency_eV": 7.77, "rms_fermi_velocity_1e5_m_per_s": 6.58, "resistivity_times_mean_free_path_1e-16_ohm_m2": 5.7}, "ground_state": {"method": "r²SCAN", "program": "dft", "energy_above_hull_meV_per_atom": 0, "magnetic_order": "none"}, "run_times": {"this_property": ["r²SCAN single point with band energies, 3 runs (2 atoms, 1,458 k-points): from 4 s (bands at 320 k-points) to 5 s (bands at 231 k-points) on 4 vCPUs (AMD EPYC), summing to 14 s.", "BoltzTraP2, band interpolation and Boltzmann transport, 2 runs (2 atoms): 7 s (3 bands, 110 irreducible k-points) and 12 s (4 bands, 231 irreducible k-points) on 4 vCPUs (AMD EPYC).", "Together these used 2.2 vCPU-minutes."]}}